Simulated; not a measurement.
{"formula": "Cm2PoS2", "space_group": "P-3m1", "property": "relaxed structure and formation energy", "method": {"name": "r²SCAN+rVV10", "program": "dft", "known_error": "On compounds of Pa to Cm in our tests, with or without rVV10, it missed over 50 measured formation enthalpies by 0.07 to 0.08 eV per atom and 147 volumes by 2.2% on average."}, "notes": ["DFT took every step of the relaxation. No distortion of lower symmetry was looked for, except any that an order of spins or orbitals brings, so the crystal may be unstable against one.", "The values with spin–orbit coupling rest on a further run, with no atom moved and the spins started along c. All the others leave it out. With Pa to Cm we haven't tested the coupling's effect on the formation energy against measurement, and it can differ much between functionals and between programs.", "The hull is built from a list of measured and predicted phases of these elements, in the same method. Most of those were relaxed by a learned potential and then loosely by DFT, which in a few left the potential's cell as it was.", "In our tests the cohesive energies of Th to Cm missed by up to 1 eV per atom.", "Without spin–orbit coupling, which lowers free atoms of Tl, Pb, Bi and Po, the cohesive energy is too high.", "The density takes Po's mass number as 209.", "The density takes Cm's mass number as 247.", "Rough estimates, from structures that learned potentials relaxed, put some other structures of this formula higher, and DFT didn't calculate them.", "Nearly all the compounds of Cm and Po from which the hull is built are copies of like elements' compounds, so a missing competing phase is likelier than usual.", "Without spin–orbit coupling, the gap in r²SCAN+rVV10 of a compound of Pb, Bi or Po can be far wider than the real one, as it is in PbTe and Bi₂Te₃.", "With spin–orbit coupling a gap in r²SCAN+rVV10 is usually too narrow, so it needn't be nearer the real one than the gap without.", "r²SCAN+rVV10 can choose the wrong magnetic order, or give one to a crystal that really has none."], "values": {"formation_energy_eV_per_atom": -1.946, "energy_above_hull_meV_per_atom": 0, "cohesive_energy_eV_per_atom": 5.32, "band_gap_eV": 1.83, "gap_is_direct": false, "least_direct_gap_eV": 2.14, "density_g_per_cm3": 8.99, "volume_Å3_per_atom": 28.36, "magnetic_order": "antiferromagnetic", "kind_of_order_is_decided_in_this_method": true, "net_moment_μB_per_formula_unit": 0.0, "formation_energy_with_spin_orbit_eV_per_atom": -1.878, "band_gap_with_spin_orbit_eV": 1.24, "dimensions_of_bonding": 3, "is_polar": false, "nearest_neighbours_Å": {"Cm–S": 2.75, "Cm–Po": 3.39}, "neighbours": {"Cm": "4 S (3 at 2.75 and 1 at 2.81 Å) and 3 Po at 3.39 Å [CmS₄, all to one side, with angles of 75 and 113°]", "Po": "6 Cm at 3.39 Å", "S": "4 Cm (3 at 2.75 and 1 at 2.81 Å)"}, "lowest_mixture_of_other_formulas": [{"formula": "Cm2S3", "space_group": "Pnma", "share_of_atoms": 0.667, "formation_energy_eV_per_atom": -2.291, "structure_is_by_analogy": true}, {"formula": "Cm2Po3", "space_group": "Pnma", "share_of_atoms": 0.333, "formation_energy_eV_per_atom": -1.22, "structure_is_by_analogy": true}], "energy_above_that_mixture_meV_per_atom": -12}, "structure": {"cell": {"a": 4.587, "c": 7.781}, "sites": [["Cm", "2d", "1/3", "2/3", 0.2727], ["Po", "1a", 0, 0, 0], ["S", "2d", "1/3", "2/3", 0.634]], "relaxed_in": "r²SCAN+rVV10", "before_relaxation": {"source": "a guess, made by putting other elements into another crystal's structure, with its cell estimated from like compounds, by learned potentials and a fit to DFT's volumes", "space_group": "P-3m1", "cell": {"a": 4.592, "c": 7.757}, "sites": [["Cm", "2d", "1/3", "2/3", 0.2692], ["Po", "1a", 0, 0, 0], ["S", "2d", "1/3", "2/3", 0.6364]]}}, "notes_on_the_results": {"notes": ["Through its 4 S, Cm shares edges with 3 Cm, and corners with 6 Cm (Cm–S–Cm 113°). That count leaves out Po.", "The formation energy is relative to antiferromagnetic distorted double hcp Cm, simple cubic Po and orthorhombic S₈.", "The relaxed crystal is itself among the listed phases, one built by analogy with a form of Nd₂TeS₂.", "Polonium and curium have no stable isotopes, so this crystal is radioactive.", "The band gap is indirect, from Γ to K. The least direct gap lies at Γ."]}, "run_times": {"relaxation_and_ground_state": ["r²SCAN+rVV10 single point, 12 runs (spin-polarised): from 8 s (5 atoms, 75 k-points, light settings) to 27 s (5 atoms, 320 k-points) on 4 vCPUs, summing to 2.7 min.", "r²SCAN+rVV10 relaxation (5 atoms, 75 k-points, spin-polarised, 6 steps): 43 s on 4 vCPUs (AMD EPYC).", "r²SCAN+rVV10 single point with band energies (5 atoms, 320 k-points, bands at 69 k-points, spin-polarised): 39 s on 16 vCPUs (Intel Xeon).", "r²SCAN+rVV10 single point with band energies, 2 runs (5 atoms, spin-polarised): 17 s (75 k-points, bands at 10 k-points) and 32 s (320 k-points, bands at 19 k-points) on 4 vCPUs (AMD EPYC).", "r²SCAN+rVV10+SOC single point with band energies (5 atoms, 75 k-points, bands at 10 k-points): 79 s on 4 vCPUs (Intel Xeon).", "r²SCAN+rVV10+SOC single point with band energies (5 atoms, 75 k-points, with a search for the band edges over many further k-points): 49 s on 16 vCPUs (AMD EPYC).", "Together these used 46 vCPU-minutes."]}}